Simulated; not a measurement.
{"formula": "CaFe2Ti2(PO4)6", "space_group": "R3", "property": "refractive index and optical absorption", "method": {"name": "r²SCAN+U by independent particles, moved to HSE06's gap, without excitons, local fields, phonons or spin–orbit coupling", "program": "dft", "known_error": "We have no test on magnets, and in our tests on 54 other crystals with direct gaps over 1.2 eV, it missed the refractive index measured below the gap by 3% on average."}, "notes": ["HSE06 can hold up moments and open a false gap in a compound that is really a metal, as many with one d electron or a mixed valence are.", "The onsets share the error of HSE06's gap. In our tests on 44 magnetic insulators of 3d metals, HSE06 missed the measured gap, mostly an edge of absorption, by 0.7 eV on average, and was usually too wide.", "Coordinates of k are in the reciprocal axes of the conventional cell.", "The remaining notes are on the crystal's structure and ground state.", "In our tests on oxides, the gap in r²SCAN with a U missed measured ones by 0.5 eV on average, and was about as often too wide as too narrow.", "r²SCAN+U can choose the wrong magnetic order, or give one to a crystal that really has none."], "caution": "Some of these results are doubtful; see the notes after them.", "structure": {"cell": {"a": 8.273, "c": 22.185}, "sites": [["Ca", "3a", 0, 0, -0.0003], ["Fe", "3a", 0, 0, 0.1473], ["Fe", "3a", 0, 0, 0.6473], ["Ti", "3a", 0, 0, 0.3537], ["Ti", "3a", 0, 0, 0.853], ["P", "9b", 0.0037, 0.2852, 0.747], ["P", "9b", 0.0427, 0.6637, 0.918], ["O", "9b", 0.0192, 0.8102, 0.1919], ["O", "9b", -0.0271, 0.805, 0.9133], ["O", "9b", 0.0846, 0.219, 0.6955], ["O", "9b", 0.0825, 0.2246, 0.4004], ["O", "9b", 0.144, 0.4756, 0.4733], ["O", "9b", 0.1872, 0.7385, 0.969], ["O", "9b", 0.2022, 0.7494, 0.2633], ["O", "9b", 0.1447, 0.4937, 0.7503]], "relaxed_in": "r²SCAN+U (U = 2.5 eV on Fe and 1.4 eV on Ti)", "starting_structure": "a calculated one from the Materials Project"}, "values": {"refractive_index_at_long_wavelengths": 2.58, "electronic_permittivity": 6.63, "refractive_index_at_589_nm": 1.39, "refractive_index_at_589_nm_by_polarisation": {"across c": 1.44, "along c": 1.28}, "birefringence_at_long_wavelengths": 0.082, "birefringence_at_589_nm": 0.163, "abbe_number": null, "onset_of_direct_absorption_at_1_per_μm_eV": 1.08, "onset_above_band_gap_eV": 0.0, "onset_of_direct_absorption_at_10_per_μm_eV": 1.09, "direct_absorption_at_589_nm_per_μm": 13, "efficiency_of_an_ideal_solar_cell_0.5_μm_thick_by_direct_absorption_percent": 32.1}, "ground_state": {"method": "r²SCAN+U", "program": "dft", "energy_above_hull_meV_per_atom": 53, "magnetic_order": "ferromagnetic", "kind_of_order_is_decided_in_this_method": false}, "notes_on_the_results": {"notes": ["Every transition is moved up by 0.58 eV, which makes the least direct gap 1.08 eV, as in HSE06. That is also its band gap, to within 0.02 eV.", "The transition across r²SCAN+U's least direct gap, at a point near k = (0.46, −0.1, 0.64), is weak: its Kane energy 2|p|²/m is 0.11 eV, as a mean over polarisations (0.13 across c and 0.09 along c). No transition at that point up to 3.0 eV higher has a mean Kane energy of 1 eV. But absorption is strong just above that gap, so the transition across the least direct gap doesn't describe the edge.", "Up to 8 eV, the mean ε₂, smoothed by 0.1 eV, has peaks of 12 at 1.2 eV and 3.6 at 4.7 eV.", "Light of 589 nm lies above the direct gap, so the index there is the real part of a complex one, which we haven't tested and which can change fast with the wavelength. The mean index rises by 0.5818 from 656 to 486 nm, for an Abbe number of 0.6, which doesn't count, since the crystal absorbs at or near those wavelengths.", "Sunlight (AM1.5G) offers 44.7 mA/cm² above the band gap of 1.07 eV, of which a film 500 nm thick on a mirror, with no reflection at its front, absorbs 44.5. With only the radiative loss of a perfect absorber with that gap, a film's efficiency would be 32.1%. That is as uncertain as the absorption near the edge.", "The shift exceeds the gap that it corrects, so the strength of the absorption near the edge is uncertain. Where that absorption is strong, the index is uncertain too, even at long wavelengths. In a magnet one shift for all transitions is crude, and those within an ion's own shell, which colour many such crystals, are missing.", "The remaining notes are on the crystal's structure and ground state.", "The crystal's relaxation moved far from the starting structure.", "The magnetic order is undecided, since the lowest states are too close to rank with confidence."]}, "run_times": {"this_property": ["HSE06 single point with band energies (35 atoms, 16 k-points, bands at 4 k-points, spin-polarised): 2.0 min on 16 vCPUs (AMD EPYC).", "r²SCAN+U single point with independent-particle optics (35 atoms, 128 k-points, 247 bands, k·p interpolation between the k-points, spin-polarised): 2.6 min on 16 vCPUs (AMD EPYC).", "r²SCAN+U single point with independent-particle optics (35 atoms, 128 k-points, 1 k-point for the optics, 65 empty bands, spin-polarised): 2.5 min on 16 vCPUs (Intel Xeon).", "Together these used 1.9 vCPU-hours."]}}